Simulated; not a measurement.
{"material": "AuIn2", "space_group": "Fm-3m (225)", "method": "Plane-wave PAW DFT in our DFT code, on a perfect, fully ordered crystal, which may really be disordered, or stable only at another pressure or temperature. The main method, r²SCAN, relaxed it at 0 K within its space group, and searched its primitive cell for a lower electronic or magnetic state. Its Fermi surface is in r²SCAN, PBEsol, LAK (the meta-GGA of Lebeda, Aschebrock and Kümmel), HSE06 and r²SCAN with spin–orbit coupling, all from that structure and any moments, with no further search. Spin–orbit coupling is left out unless it's named. The interpolated bands were cut into sheets at a row of energies, for a thermal mean at 295 K, and Chambers's formula was summed over the electrons' semiclassical orbits on them, without magnetic breakdown. Except in any section on phonons, the scattering isn't calculated. Every state is assumed to have either the same mean free path λ or the same relaxation time, whose size then cancels from the weak-field Hall coefficient.", "definitions": "The Hall tensor R is that of E = (R B) × J, and is negative for electrons. Its mean is a third of its trace. The Hall density is 1/|eR|, from that mean, and counts the carriers only for a single round pocket. ρλ is the resistivity times an equal path, and its mean is that of the mean conductivity. The Hall mobility is the size of the mean R over the mean resistivity, so in an anisotropic metal it mixes directions. It's left out where the anisotropy is extreme, or puts it above the mobility for every choice of axes. The ballistic conductance is per area of the named plane. x lies along a, y in the plane of a and b, and z at right angles to both.", "tests": "Our tests, as shares of a Hall tensor's largest component (or of 0.5e-10 m³/C, if that is more), for assumed scattering: in the main method, finer meshes and sheets moved about 4,000 metals' tensors at 0 K by a median 0.3%, about one in 100 by over 10%, and the worst by 56%. Our own sum over the triangles stands in for the orbits where the usual sheets failed, where ρλ differs over tenfold between directions, or where the tensors at 0 and 295 K lie very far apart. In PBEsol, VASP with BoltzTraP2 repeated 131 cells of up to 8 atoms within a median 2.5% for equal paths and 5% for equal times, though a tenth were over about 20% off, and the worst 73%. The finer settings moved the mean transverse magnetoresistance at 100 T nm by a median 0.3% of itself and up to 20%, where it's over 0.001%. HSE06's k-mesh is twice as coarse as the others', and neither it nor the phonons' meshes were tested.", "lab_check": "Our Hall coefficients missed their lab check, which was fixed beforehand for equal paths. In 15 nonmagnetic compounds at room temperature, two of them silicides and none an aluminide, the main method's differed from the measured ones by a median 59%, with one sign wrong, and 5 of 14 elements' signs were wrong too. For equal times the compounds' differed by 57%, with no sign wrong. With the phonons' own scattering they differed by 39%, with no sign wrong, in the 14 that gave a value. Most of the measurements are of films or were read off figures, and three doubtful ones were left out. Other studies of three of our worst misses, which we looked for only afterwards, differ from those used by up to tenfold and lie nearer to ours, so these figures may overstate our errors up to twofold.", "series": ["The Au–In system: Hall coefficients", "Crystals in Fm-3m with 1 Au and 2 X in the primitive cell: Hall coefficients"], "doubts": ["Some of these results are doubtful; see the notes after them."], "with_the_phonons'_scattering": {"method": "The linearised Boltzmann equation was solved at 295 K, at each functional's own 0 K lattice and without spin–orbit coupling, with harmonic phonons and their couplings from density-functional perturbation theory. It leaves out thermal expansion, anharmonicity, defects and all other scattering. The mean free path is ρλ over the resistivity, averaged over three axes.", "by_method": {"r²SCAN": {"Hall_coefficient_1e-10_m3_C": 1.75, "resistivity_uohm_cm": 7.7, "mean_free_path_nm": 14.4, "Hall_mobility_cm2_V_s": 23.0, "cell_lengths_A": [6.571, 6.571, 6.571]}, "PBEsol": {"Hall_coefficient_1e-10_m3_C": 1.68, "resistivity_uohm_cm": 7.58, "mean_free_path_nm": 14.7, "Hall_mobility_cm2_V_s": 22.0, "cell_lengths_A": [6.539, 6.539, 6.539]}, "RPBE": {"Hall_coefficient_1e-10_m3_C": 0.698, "resistivity_uohm_cm": 9.77, "mean_free_path_nm": 12.4, "Hall_mobility_cm2_V_s": 7.1, "cell_lengths_A": [6.783, 6.783, 6.783]}}, "the_resistivity's_lab_check": "This method missed its lab check. At room temperature the main method differed from the measured phonon-limited resistivities of 10 compounds by a factor of 1.6 on average (7 too low). Studies of one compound can differ by 70%. It differed from 16 less certain values, most of which include defects' resistance, by a factor of 1.9 on average (15 too low)."}, "Hall_coefficient_at_295_K_for_assumed_scattering_1e-10_m3_C": {"r²SCAN": {"equal_mean_free_paths": 0.601, "equal_relaxation_times": 1.03}, "PBEsol": {"equal_mean_free_paths": 0.333, "equal_relaxation_times": 0.752}, "LAK": {"equal_mean_free_paths": 1.09, "equal_relaxation_times": 1.95}, "HSE06": {"equal_mean_free_paths": 0.602, "equal_relaxation_times": 1.06}, "r²SCAN with spin–orbit coupling": {"equal_mean_free_paths": 0.794, "equal_relaxation_times": 1.12}}, "its_mean_for_equal_paths": {"sign": "All 5 methods with a value have it positive, though they share that assumption.", "range_across_methods_1e-10_m3_C": 0.757, "as_percent_of_their_mean_size": 110.0}, "from_that_mean": {"r²SCAN": {"sign": "as of holes", "Hall_density_1e22_per_cm3": 10.4, "Hall_density_per_atom": 2.45, "Hall_mobility_for_each_nm_of_path_cm2_V_s": 0.541}, "PBEsol": {"sign": "as of holes", "Hall_density_1e22_per_cm3": 18.8, "Hall_density_per_atom": 4.44, "Hall_mobility_for_each_nm_of_path_cm2_V_s": 0.294}, "LAK": {"sign": "as of holes", "Hall_density_1e22_per_cm3": 5.7, "Hall_density_per_atom": 1.35, "Hall_mobility_for_each_nm_of_path_cm2_V_s": 0.959}, "HSE06": {"sign": "as of holes", "Hall_density_1e22_per_cm3": 10.4, "Hall_density_per_atom": 2.45, "Hall_mobility_for_each_nm_of_path_cm2_V_s": 0.549}, "r²SCAN with spin–orbit coupling": {"sign": "as of holes", "Hall_density_1e22_per_cm3": 7.86, "Hall_density_per_atom": 1.86, "Hall_mobility_for_each_nm_of_path_cm2_V_s": 0.687}}, "by_band_in_r²SCAN_for_equal_paths": {"about": "The bands near the Fermi level, upwards in energy, but for those with next to no part. Two that a screw axis sticks together on a face of the zone count as one.", "bands": [{"percent_of_the_conductivity": 5.3, "part_of_the_mean_Hall_coefficient_1e-10_m3_C": 0.463}, {"percent_of_the_conductivity": 34.6, "part_of_the_mean_Hall_coefficient_1e-10_m3_C": 1.24}, {"percent_of_the_conductivity": 50.2, "part_of_the_mean_Hall_coefficient_1e-10_m3_C": 0.179}, {"percent_of_the_conductivity": 9.9, "part_of_the_mean_Hall_coefficient_1e-10_m3_C": -1.28}]}, "magnetoresistance": {"about": "The rise of the resistivity in a field, in % and to no finer than 0.001, for equal paths. It depends only on the field times the path. A mean is over fields and currents along x, y and z. These values have no lab check.", "transverse_mean": {"r²SCAN": {"100 T nm": 1.0, "1000 T nm": 31.0}, "PBEsol": {"100 T nm": 0.82, "1000 T nm": 30.0}, "LAK": {"100 T nm": 1.2, "1000 T nm": 31.0}, "HSE06": {"100 T nm": 1.1, "1000 T nm": 31.0}, "r²SCAN with spin–orbit coupling": {"100 T nm": 0.98, "1000 T nm": 30.0}}, "longitudinal_mean": {"r²SCAN": {"100 T nm": 0.63, "1000 T nm": 17.0}, "PBEsol": {"100 T nm": 0.53, "1000 T nm": 17.0}, "LAK": {"100 T nm": 0.84, "1000 T nm": 19.0}, "HSE06": {"100 T nm": 0.71, "1000 T nm": 18.0}, "r²SCAN with spin–orbit coupling": {"100 T nm": 0.57, "1000 T nm": 17.0}}}, "Fermi_surface": {"r²SCAN": {"rho_lambda_1e-16_ohm_m2": 11.1, "mean_speed_1e5_m_s": 12.9, "ballistic_conductance_1e15_S_m2": {"(001)": 0.666, "(110)": 0.667, "(111)": 0.691}}, "PBEsol": {"rho_lambda_1e-16_ohm_m2": 11.3, "mean_speed_1e5_m_s": 12.4, "ballistic_conductance_1e15_S_m2": {"(001)": 0.646, "(110)": 0.659, "(111)": 0.681}}, "LAK": {"rho_lambda_1e-16_ohm_m2": 11.4, "mean_speed_1e5_m_s": 13.4, "ballistic_conductance_1e15_S_m2": {"(001)": 0.659, "(110)": 0.644, "(111)": 0.67}}, "HSE06": {"rho_lambda_1e-16_ohm_m2": 11.0, "mean_speed_1e5_m_s": 14.2, "ballistic_conductance_1e15_S_m2": {"(001)": 0.678, "(110)": 0.675, "(111)": 0.7}}, "r²SCAN with spin–orbit coupling": {"rho_lambda_1e-16_ohm_m2": 11.5, "mean_speed_1e5_m_s": 12.2, "ballistic_conductance_1e15_S_m2": {"(001)": 0.64, "(110)": 0.642, "(111)": 0.667}}}, "at_0_K": {"Hall_coefficient_1e-10_m3_C": {"r²SCAN": {"equal_mean_free_paths": 0.598, "equal_relaxation_times": 1.02}}, "largest_change_of_a_component_with_finer_meshes_and_sheets_in_r²SCAN": {"equal_mean_free_paths": {"1e-10_m3_C": 0.001, "percent_of_the_largest_component": 0.1}, "equal_relaxation_times": {"1e-10_m3_C": 0.001, "percent_of_the_largest_component": 0.1}}}, "copper_calculated_likewise": {"Hall_coefficient_at_295_K_1e-10_m3_C": {"with_the_phonons'_scattering": {"r²SCAN": -0.399, "PBEsol": -0.389, "RPBE": -0.477}, "equal_mean_free_paths": {"r²SCAN": -0.357, "PBEsol": -0.358, "LAK": -0.35, "HSE06": -0.375}, "equal_relaxation_times": {"r²SCAN": -0.452, "PBEsol": -0.453, "LAK": -0.444, "HSE06": -0.472}}, "transverse_magnetoresistance_at_100_T_nm_percent": {"r²SCAN": 0.027, "PBEsol": 0.027, "LAK": 0.027, "HSE06": 0.028}}, "structure_in_r²SCAN": {"conventional_cell": {"lengths_A": [6.5709, 6.5709, 6.5709], "angles_deg": [90.0, 90.0, 90.0]}, "primitive_vectors_A": [[0.0, 3.2854, 3.2854], [3.2854, 0.0, 3.2854], [3.2854, 3.2854, 0.0]], "fractional_sites": [["Au", 0.0, 0.0, 0.0], ["In", 0.25, 0.25, 0.25], ["In", 0.75, 0.75, 0.75]]}, "notes_on_the_results": {"doubts": ["In r²SCAN its bands' parts of the mean Hall coefficient for equal paths nearly cancel, so unequal scattering could change even its sign."]}, "run_times": ["r²SCAN relaxation of the crystal, with a search for lower electronic states, in our DFT code (3 atoms): 21 s on 32 vCPUs (AMD EPYC 9755).", "r²SCAN Fermi sheets at 295 K, with their orbits in a magnetic field, in our DFT code (3 atoms): 136 s on 16 vCPUs (Intel Xeon).", "r²SCAN Fermi sheets at 0 K, with their orbits in a magnetic field, in our DFT code, 2 runs (3 atoms): 9 to 23 s each on 16 vCPUs (AMD EPYC, Intel Xeon).", "PBEsol Fermi sheets at 295 K, with their orbits in a magnetic field, in our DFT code (3 atoms): 52 s on 16 vCPUs (AMD EPYC).", "LAK Fermi sheets at 295 K, with their orbits in a magnetic field, in our DFT code (3 atoms): 262 s on 16 vCPUs (Intel Xeon).", "HSE06 Fermi sheets at 295 K, with their orbits in a magnetic field, in our DFT code (3 atoms): 101 s on 16 vCPUs (AMD EPYC).", "r²SCAN with spin–orbit coupling Fermi sheets at 295 K, with their orbits in a magnetic field, in our DFT code (3 atoms): 191 s on 16 vCPUs (AMD EPYC 9755).", "r²SCAN phonons and their Hall coefficient, in our DFT code (3 atoms): 602 s on 32 vCPUs (AMD EPYC 9755).", "PBEsol relaxation of the crystal, with a search for lower electronic states, in our DFT code (3 atoms): 45 s on 32 vCPUs (Intel Xeon).", "PBEsol phonons and their Hall coefficient, in our DFT code (3 atoms): 706 s on 32 vCPUs (Intel Xeon).", "RPBE relaxation of the crystal, with a search for lower electronic states, in our DFT code (3 atoms): 45 s on 32 vCPUs (Intel Xeon).", "RPBE phonons and their Hall coefficient, in our DFT code (3 atoms): 496 s on 32 vCPUs (AMD EPYC 9755)."]}